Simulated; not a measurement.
{"formula": "In4As3P", "space_group": "P-43m", "property": "Pockels effect", "method": {"name": "r²SCAN perturbation theory for χ⁽²⁾, the Raman tensors and the Born charges, and r²SCAN+rVV10 finite displacements for the vibrations at Γ, in a clamped cell at 0 K and at low optical frequency", "program": "The DFT code, with our own scripts for combining those by Veithen, Gonze and Ghosez's formula", "known_error": "The error of these figures isn't known, since our tests against measurement counted no such run."}, "notes": ["A direction in square brackets is a lattice vector's."], "caution": "Some of these results are doubtful; see the notes after them.", "values": {"largest_r_pm_per_V": null, "largest_n3r_pm_per_V": null, "largest_n3r_over_the_permittivity_along_the_field_pm_per_V": null}, "structure": {"cell": {"a": 6.032}, "sites": [["In", "4e", 0.246, 0.246, 0.246], ["As", "3c", 0, 0.5, 0.5], ["P", "1a", 0, 0, 0]], "relaxed_in": "r²SCAN+rVV10", "starting_structure": "an ordered model of a disordered alloy, made by putting other elements into a structure from the Materials Project or the Crystallography Open Database and relaxing it with the learned potential PET-OMat"}, "ground_state": {"method": "r²SCAN+rVV10", "program": "dft", "energy_above_hull_meV_per_atom": 3, "magnetic_order": "none"}, "notes_on_the_results": {"notes": ["This run failed a check, so its figures are only in these notes, as calculated, and aren't given as values. In r²SCAN+rVV10 the least direct gap is only 0.35 eV, which is too small for us to rely on a response of third order.", "The electrons' response keeps r²SCAN's own gap, which is about 0.4 eV on its k-mesh, though a mesh can miss the band edges. The cell is clamped, as above its acoustic resonances, so the part that a piezoelectric strain adds is left out.", "r in pm/V, with its electrons' and its ions' parts in brackets, and x, y and z along a, b and c: r₄₁ = +3.61 (+5.80, −2.19), and symmetry gives the rest.", "The largest coefficient for any polarisation of the light and direction of the field is 4.17 pm/V, for light polarised along [111] and a field along [111]. The clamped permittivity along that field is 15.0.", "Of that coefficient, taken as positive, the electrons give +6.70 pm/V and the ions −2.53. The ions' largest parts come from the vibrations at 216 cm⁻¹ (−1.81 pm/V, with its kinetic energy 63% on As and 37% on In) and 303 cm⁻¹ (−0.53 pm/V, with 89% on P and 11% on In).", "The electrons' refractive index n at low frequency is 3.475. A field E changes the refractive index n by −n³rE/2.", "The product n³r reaches 175 pm/V, for about the same light and field as r.", "The ratio of n³r to the clamped permittivity along the field reaches 11.7 pm/V, for about the same light and field as r.", "The remaining notes are on the crystal's structure and ground state.", "In r²SCAN+rVV10, a gap as narrow as this crystal's is often half the real one, or less."]}, "run_times": {"this_property": ["r²SCAN DFPT Raman tensors and χ⁽²⁾ with their ground state (8 atoms, 4×4×4 k-mesh, 9×9×9 k-mesh for the density and further k-points of its own for the field's response): 3.4 min on 16 vCPUs (AMD EPYC).", "r²SCAN+rVV10 finite-difference Γ-point phonons with their ground state (8 atoms, 256 k-points): 45 s on 16 vCPUs (AMD EPYC).", "r²SCAN DFPT permittivity and Born charges with their ground state (8 atoms, 256 k-points, 256-point k-mesh for the density and further k-points of its own for the field's response): 25 s on 16 vCPUs (AMD EPYC).", "Together these used 73 vCPU-minutes."]}}